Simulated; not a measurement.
{"formula": "La5YMg6", "space_group": "Cmmm", "property": "plasma frequency and Fermi velocity", "method": {"name": "r²SCAN", "program": "The DFT code and BoltzTraP2 26.3.1", "known_error": "In our tests on 28 metals, its plasma frequencies missed the measured ones by 13% in the median and were mostly too high, most of all in the magnets Fe and FeSn, at 1.7 and 2.6 times the measured."}, "notes": ["BoltzTraP2 interpolated the bands from 678 irreducible k-points. The sums over the Fermi surface are at 300 K, without spin–orbit coupling. The plasma frequency is Drude's, unscreened. All electrons are taken to have one mean free path λ, which isn't calculated. Correlations that make electrons heavier are left out.", "These are the figures of the magnetic order that is given, and can change much with that order."], "caution": "The crystal's structure or ground state is in some doubt; see the notes after the results.", "structure": {"cell": {"a": 5.567, "b": 16.724, "c": 7.961}, "sites": [["La", "2a", 0, 0, 0], ["La", "4i", 0, 0.3288, 0], ["La", "4j", 0, 0.3343, 0.5], ["Y", "2d", 0, 0, 0.5], ["Mg", "4l", 0, 0.5, 0.2558], ["Mg", "8n", 0, 0.1629, 0.2562]], "relaxed_in": "r²SCAN", "starting_structure": "a calculated one from the Alexandria database"}, "values": {"plasma_frequency_eV": 2.53, "rms_fermi_velocity_1e5_m_per_s": 2.73, "resistivity_times_mean_free_path_1e-16_ohm_m2": 23.4, "lowest_plasma_frequency_eV": 2.47, "highest_plasma_frequency_eV": 2.63, "resistivity_times_mean_free_path_along_best_axis_1e-16_ohm_m2": 19.9, "resistivity_times_mean_free_path_along_worst_axis_1e-16_ohm_m2": 27.2, "spin_polarisation_of_current_percent": -5}, "ground_state": {"method": "r²SCAN", "program": "dft", "energy_above_hull_meV_per_atom": 4, "magnetic_order": "ferrimagnetic", "kind_of_order_is_decided_in_this_method": false}, "notes_on_the_results": {"notes": ["The plasma frequency is 2.63 eV along a, 2.49 along c and 2.47 along b, with a root mean square of 2.53.", "The resistivity times λ is 19.9 × 10⁻¹⁶ Ω m² along a, 24.4 along b and 27.2 along c, with a harmonic mean of 23.4.", "The mean plasma frequency is 1.74 eV for the majority spin and 1.84 eV for the minority spin, which add in squares. In these sums the two spins have 0.51 and 0.50 states per eV and atom, with root-mean-square velocities of 2.66 and 2.81 × 10⁵ m/s. With one relaxation time, the current's spin polarisation is 5%, in favour of the minority spin.", "The remaining notes are on the crystal's structure and ground state.", "The magnetic order is undecided, since the lowest states are too close to rank with confidence. DFT often gives a metal weak moments that the real one lacks, so this one's may not be real."]}, "run_times": {"this_property": ["r²SCAN single point with band energies, 7 runs (12 atoms, 300 k-points, spin-polarised): from 44 s (bands at 45 k-points) to 96 s (bands at 678 k-points) on 16 vCPUs (AMD EPYC), summing to 7.8 min.", "BoltzTraP2, band interpolation and Boltzmann transport, 4 runs (12 atoms, 20 bands): from 4 s (45 irreducible k-points) to 15 s (678 irreducible k-points) on 4 vCPUs (AMD EPYC), summing to 33 s.", "Together these used 2.1 vCPU-hours."]}}